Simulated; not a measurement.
{"formula": "BaV2O6·H2O", "space_group": "P2_12_12_1", "property": "the elastic constants, and the bulk, shear and Young's moduli", "method": {"name": "small strains, starting from the crystal as relaxed in BLYP", "program": "our DFT code", "run_in": "BLYP", "as_run": ["Our DFT code strained the relaxed crystal, in BLYP."], "by_quantity": ["bulk modulus: BLYP, Hill's mean"], "in_general": "The cell is strained slightly along each independent direction, its atoms are relaxed, and the elastic constants are read from the stresses, in the ground state's own method and magnetic order. The moduli are Hill's means for a dense polycrystal at 0 K. They say how a perfect crystal gives at first, and nothing of when it yields or breaks. Our DFT code, VASP or ABINIT gives the forces and stresses, and our own scripts fit the constants to them. Outside our DFT code they also relax the atoms, and they correct VASP's stress for its cutoff."}, "notes": ["Our DFT code strained the relaxed crystal, in BLYP."], "values": {"bulk_modulus_in_GPa": 16, "shear_modulus_in_GPa": 13, "Young's_modulus_in_GPa": 31}, "structure": {"cell": {"a": 7.554, "b": 9.229, "c": 10.758}, "sites": [["Ba", "4a", 0.2074, 0.1262, 0.4768], ["V", "4a", 0.0165, 0.7844, 0.6726], ["V", "4a", 0.1914, 0.5148, 0.4808], ["O", "4a", -0.0141, 0.254, 0.6742], ["O", "4a", 0.0577, 0.6161, 0.5893], ["O", "4a", 0.0531, 0.4021, 0.4042], ["O", "4a", 0.1013, 0.8923, 0.3332], ["O", "4a", 0.1636, 0.5926, 0.0509], ["O", "4a", 0.1975, 0.3603, 0.8769], ["O", "4a", 0.1759, 0.901, 0.6421], ["H", "4a", 0.0384, 0.8992, 0.2533], ["H", "4a", 0.1523, 0.7949, 0.3375]], "relaxed_in": "BLYP", "starting_structure": "one from the Crystallography Open Database (Avtamonova et al., Izvestiya Akademii Nauk SSSR, Neorganicheskie Materialy, 1988), to which we added H by geometry"}, "notes_on_the_results": {"notes": ["Elastic constants in GPa (atoms relaxed under strains of about 1%, x along a and y in the plane of a and b): C₁₁ = 44.6, C₁₂ = 9.4, C₁₃ = 6.8, C₂₂ = 48.4, C₂₃ = 5.1, C₃₃ = 18.5, C₄₄ = 8.4, C₅₅ = 14.3, C₆₆ = 19.6.", "A polycrystal, by Hill's mean: bulk modulus 15.6 GPa, shear modulus 13.5 GPa, Young's modulus 31.4 GPa, Poisson's ratio 0.16."]}, "run_times": {"this_calculation": ["Our DFT code, BLYP relaxation in a fixed cell for the elastic constants, 7 runs (48 atoms, 24 k-points): from 24 s (3 steps) to 1.8 min (8 steps) on 16 vCPUs, summing to 8.8 min."]}}